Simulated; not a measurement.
{"formula": "Mg3Al2Si3O12", "space_group": "Ia-3d", "property": "the electronic and static permittivities, Born charges and optical vibrations at Γ", "method": {"name": "a repeat of the dielectric response, starting from the crystal as relaxed in r²SCAN", "program": "VASP 6.6.1", "run_in": "r²SCAN", "the_first_calculation_was_run_in": "r²SCAN", "as_run": ["VASP calculated the response to a field from finite fields, and the vibrations at Γ from displacements in r²SCAN, for the crystal as our DFT code relaxed it."], "by_quantity": ["birefringence: r²SCAN, of the electrons alone, at long wavelengths; in size", "refractive index: r²SCAN, of the electrons alone, at long wavelengths"], "the_first_calculation_in_general": "Perturbation theory gives the electronic permittivity and, except in most magnets, the Born charges. Where it can't take the ground state's functional, another stands in. Harmonic vibrations give the ions' part. Against measurements, r²SCAN's electronic permittivity was typically 5% off (HSE06's 2%), at worst 31% high or 66% low, and the top frequency 3%. Across 120 crystals, r²SCAN's static permittivity was typically 4% off below 20, and 21% above. Our DFT code gives the electrons' response and force constants. A repeat uses VASP. Our own scripts take slopes where runs give only forces or Berry phases, impose symmetry and sum rules, find the modes, and apply Gonze and Lee's formulas.", "caveats": ["VASP's response to a field is on a fixed k-mesh, and unlike our DFT code's has no test of its own error."]}, "notes": ["VASP calculated the response to a field from finite fields, and the vibrations at Γ from displacements in r²SCAN, for the crystal as our DFT code relaxed it.", "VASP's response to a field is on a fixed k-mesh, and unlike our DFT code's has no test of its own error. We set its finite fields up to 2.5 times as strong as those from which VASP warns of tunnelling."], "values": {"electronic_permittivity": 2.88, "static_permittivity": 13.4, "refractive_index": 1.698, "birefringence": 0, "lowest_optical_vibration_at_Γ_in_cm⁻¹": 114, "highest_vibration_at_Γ_without_the_longitudinal_shift_in_cm⁻¹": 1070, "highest_vibration_at_Γ_with_the_longitudinal_shift_in_cm⁻¹": 1070}, "structure": {"cell": {"a": 11.449}, "sites": [["Mg", "24c", 0.125, 0, 0.25], ["Al", "16a", 0, 0, 0], ["Si", "24d", 0.375, 0, 0.25], ["O", "96h", 0.033, 0.5506, 0.3467]], "relaxed_in": "r²SCAN", "starting_structure": "a measured one from the Crystallography Open Database"}, "notes_on_the_results": {"notes": ["Electronic permittivity ε∞, with the ions held: 2.88. Well below the gap and above the vibrations, the mean gives a refractive index of 1.698.", "Born charges in e, as means over directions: Mg +2.25 (principal values +1.96, +2.39 and +2.40), Al +3.08 (principal values +2.70, +3.28 and +3.28), Si +3.07, O −1.84 (principal values −2.37, −1.61 and −1.55).", "Static permittivity, with the ions free and the cell held: 13.4. Of the 10.5 that the ions add to the mean, 4.02 comes from the vibration at 124 cm⁻¹ (kinetic energy 75% Mg and 12% O), 2.07 from that at 188 cm⁻¹ (80% Mg and 12% O) and 1.23 from that at 333 cm⁻¹ (43% Mg, 40% O and 12% Si). The polar vibrations' mean frequency, weighted by what each adds and taken over inverse squares, is 174 cm⁻¹.", "Optical vibrations at Γ, without the longitudinal shift, run from 114 to 1070 cm⁻¹, and number 237. The lowest one's kinetic energy is 80% Mg and 18% O, and the highest one's 62% O and 37% Si. With the field that a long polar wave brings, the polar vibrations reach 1058 cm⁻¹ at most, so the highest frequency is still the 1070 of one that isn't polar."]}, "run_times": {"this_calculation": ["VASP, r²SCAN finite-field permittivity and Born charges with their ground state (80 atoms, 2×2×2 k-mesh): 2.5 h on 16 vCPUs (AMD EPYC).", "VASP, r²SCAN forces in one displaced cell for Γ phonons, 11 runs (80 atoms, 3×3×3 k-mesh): 15 to 27 min each on 16 vCPUs, summing to 3.7 h.", "Together these used 100 vCPU-hours."]}}